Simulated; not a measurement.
{"fragment": "HI", "formula": "HI", "face": "Ti₅Si₃(0001)", "about": "Part of a network of reactions for the thermal atomic layer deposition of Ti5Si3 on itself. The slab was cut from the crystal at rev-vdW-DF2's lattice (a = 7.444, c = 5.105 Å), and is 7.7 Å thick, with its lowest 53% of atoms held and Si and Ti outermost. In rev-vdW-DF2 it had the lowest surface energy of 13 endings of 3 low-index faces that aren't polar, each in its smallest cell, at chemical potentials midway between those of the film's equilibria with its two neighbouring solids. It's a magnet in rev-vdW-DF2, with up to 0.3 μB on an atom, and the learned potentials that proposed its structures take no spin. In rev-vdW-DF2's tests of this slab with Cl, CO and an adatom, a finer k-mesh than the energies' moved an energy of adsorption by up to 0.005 eV (0.2%), and more held layers by 0.08 eV (3.8%), where the percentages are of those energies' mean size. The moments lie in the slab's held underside, and the calculated crystal has none. They vary by a few μB a cell with the method and the k-mesh, at little cost in energy. r²SCAN+rVV10 would make the clean slab a stronger magnet, and 10 meV an atom lower than without spin, but that state isn't used.", "method": "Plane-wave PAW DFT. rev-vdW-DF2 made the structures and vibrations, from starts that learned potentials proposed, and r²SCAN+rVV10, optB88-vdW and RPBE are single points on those structures. optB88-vdW is close kin to rev-vdW-DF2, so their agreement shows little, and RPBE has no dispersion, so it binds large fragments too weakly. A star marks what is adsorbed. Each fragment is alone in its cell on a clean face, where a film that grows is crowded and rough. Energies are electronic, with no zero-point energy unless they say so. The slab is Ti54Si36, with its lowest 48 atoms held, in a cell of 1.44 nm² by 25 Å, with a dipole correction. Its k-mesh is 2×2 shifted for structures and 3×3 shifted for energies, which are extrapolated from a Gaussian smearing of 0.2 eV. Each energy had a search for lower electronic states. rev-vdW-DF2's also tested for a magnet, and the other methods have spin only where it found one. Free molecules and solids were relaxed in rev-vdW-DF2 too, in cells and meshes of their own, and each method has one cutoff for them and the slab. Atoms count as bonded within 1.22 times the sum of their covalent radii plus 0.1 Å, and hollows of different stacking aren't told apart. Wavenumbers are with the slab held still, so by the reduced mass the stretch of a bond to one of its atoms is too low, by up to about half where that atom is much the lighter.", "search": "The learned potential PET-MAD relaxed 32 starts, which were made by docking it at random sites. It then tried 16 changes to the lowest. Another learned potential relaxed 48 more starts. DFT relaxed 3 of the proposed structures.", "known_errors": ["Against 9 binding energies of H, O and small molecules on Ru, Rh and Ir, derived from measurements, the mean absolute error was 0.33 eV (29% of the mean size) in rev-vdW-DF2, 0.49 (43%) in r²SCAN+rVV10, 0.33 (29%) in optB88-vdW and 0.29 (25%) in RPBE. In rev-vdW-DF2, all of them were too strong. RPBE's error is mostly that of NH₃ and two alkanes, which it binds too weakly or not at all. In rev-vdW-DF2, 7 differences between them of over 0.2 eV (0.61 on average) were 25% off, and 100% had the right sign. So rev-vdW-DF2 missed our pass mark (0.2 eV and 25%, with differences under 50% off and 85% right in sign). Trends between faces are barely tested. No measured case had a halogen, a precursor or a large ligand, or was on Mo or a compound.", "A random 75 early fragments were searched again, about three times as hard and from another seed. In rev-vdW-DF2 that found a state over 0.1 eV lower (3% of a mean formation energy) in 6 of them, by at most 0.8 eV. The larger ones among them had had about 50 to 65 starts on PET-MAD, where later ones have 112."], "first_starts_that_became_something_else_on_PET-MAD": {"H* + I*": 27}, "adsorption_energy_eV": {"reaction": "HI(g) → HI*", "rev-vdW-DF2": -0.86, "r²SCAN+rVV10": -0.87, "optB88-vdW": -0.83, "RPBE": -0.24, "range": "0.63 eV, 90% of their mean size (0.04 eV without RPBE)", "signs": "agree"}, "desorption": {"about": "Whole, by detailed balance with an ideal gas, assuming that every collision sticks with no barrier, on 15 sites a nm². It may react sooner. The adsorbate's atoms vibrate harmonically on a rigid slab, with imaginary modes and those under 50 cm⁻¹ raised to that, which understates the entropy of what is loosely bound.", "°C": [200, 300, 400], "rev-vdW-DF2_zero_point_change_on_adsorbing_eV": 0.01, "free_energy_of_adsorption_at_10_Pa_eV": {"rev-vdW-DF2": [0.22, 0.44, 0.66], "r²SCAN+rVV10": [0.21, 0.43, 0.65], "optB88-vdW": [0.25, 0.47, 0.69], "RPBE": [0.84, 1.07, 1.29]}, "log10_rate_constant_per_s": {"rev-vdW-DF2": [6.2, 7.7, 8.7], "r²SCAN+rVV10": [6.1, 7.6, 8.7], "optB88-vdW": [6.5, 8.0, 9.0], "RPBE": [12.9, 13.2, 13.4], "range": [6.8, 5.6, 4.7], "range_without_RPBE": [0.4, 0.4, 0.3]}}, "in_rev-vdW-DF2": {"bonded": "I to 2 Ti", "bonds_to_the_slab_Å": {"I1–Ti(s)": [2.85, 2.85]}, "own_bonds_Å": {"I1–H2": 1.75}, "bader_charge_e": -0.29, "bader_charges_e": {"I1": -0.17, "H2": -0.12}, "work_function_eV": {"clean": 4.54, "with_it": 4.32}, "d_band_centre_of_the_bonded_atoms_when_clean_eV": 0.95, "moment_of_the_cell_μB": {"clean": 2.07, "with_it": 1.43}, "largest_move_of_a_slab_atom_Å": 0.24, "wavenumbers_cm-1": "48 58 96 354 426 1423", "poses_and_their_eV_above_it_on_the_structures_mesh": [["I to 2 Ti", 0.0], ["I to 1 Ti", 0.26]], "structure_Å": "I1 0.00 0.00 2.22; H2 1.28 -0.74 3.17; Ti(s) -0.45 -1.53 -0.14; Ti(s) 1.10 1.16 -0.14"}, "doubts": ["Some of these results are doubtful; see the notes after them."], "notes_on_the_results": {"doubts": ["It has no spin in r²SCAN+rVV10, which would make the slab a stronger magnet. Its energy includes rev-vdW-DF2's change with spin less the clean slab's, of -0.01 eV.", "It had the program's warning on its electronic state: unconfirmed state.", "In DFT 1 of its 3 starts didn't stay whole, and the lowest of those became H* + I*, so this minimum may be a high and short-lived one, whose energy is no guide to how strongly the face binds it."]}, "run_times": ["a search for a fragment's poses with the learned potential PET-MAD (92 atoms): 204 s on 16 vCPUs (Intel Xeon).", "relaxations with a learned potential, and not DFT (92 atoms): 6 s on one shared H100.", "rev-vdW-DF2 relaxation of a slab, 4 runs (90 to 92 atoms): 360 to 1,892 s each on 16 vCPUs (AMD EPYC, Intel Xeon).", "rev-vdW-DF2 single point on a slab, with a search for lower electronic states, 5 runs (90 to 92 atoms): 38 to 9,352 s each on 16 vCPUs (AMD EPYC, Intel Xeon).", "r²SCAN+rVV10 single point on a slab, with a search for lower electronic states, 2 runs (90 to 92 atoms): 305 to 334 s each on 16 vCPUs (AMD EPYC, Intel Xeon).", "optB88-vdW single point on a slab, with a search for lower electronic states, 2 runs (90 to 92 atoms): 889 to 2,087 s each on 16 vCPUs (AMD EPYC, Intel Xeon).", "RPBE single point on a slab, with a search for lower electronic states, 2 runs (90 to 92 atoms): 985 to 1,175 s each on 16 vCPUs (AMD EPYC).", "rev-vdW-DF2 force constants of an adsorbate by finite differences in the DFT code (92 atoms): 543 s on 16 vCPUs (AMD EPYC)."]}